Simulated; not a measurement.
{"formula": "NbNi3Pt4", "space_group": "I4/mmm", "property": "plasma frequency and Fermi velocity", "method": {"name": "r²SCAN", "program": "The DFT code and BoltzTraP2 26.3.1", "known_error": "In our tests on 28 metals, its plasma frequencies missed the measured ones by 13% in the median and were mostly too high, most of all in the magnets Fe and FeSn, at 1.7 and 2.6 times the measured."}, "notes": ["BoltzTraP2 interpolated the bands from 2907 irreducible k-points. The sums over the Fermi surface are at 300 K, without spin–orbit coupling, averaged over magnetic domains. The plasma frequency is Drude's, unscreened. All electrons are taken to have one mean free path λ, which isn't calculated. Correlations that make electrons heavier are left out.", "These are the figures of the magnetic order that is given, and can change much with that order.", "The remaining notes are on the crystal's structure and ground state.", "r²SCAN can give a metal moments that are too large, or that the real one lacks, and can choose the wrong order."], "caution": "The crystal's structure or ground state is in some doubt; see the notes after the results.", "values": {"plasma_frequency_eV": 2.91, "rms_fermi_velocity_1e5_m_per_s": 2.67, "resistivity_times_mean_free_path_1e-16_ohm_m2": 17.3, "lowest_plasma_frequency_eV": 2.45, "highest_plasma_frequency_eV": 3.11, "resistivity_times_mean_free_path_along_best_axis_1e-16_ohm_m2": 15.4, "resistivity_times_mean_free_path_along_worst_axis_1e-16_ohm_m2": 23.1}, "structure": {"cell": {"a": 3.864, "c": 14.843}, "sites": [["Nb", "2a", 0, 0, 0], ["Ni", "2b", 0, 0, 0.5], ["Ni", "4e", 0, 0, 0.2533], ["Pt", "8g", 0, 0.5, 0.1272]], "relaxed_in": "r²SCAN", "starting_structure": "a calculated one from the Alexandria database"}, "ground_state": {"method": "r²SCAN", "program": "dft", "energy_above_hull_meV_per_atom": 41, "magnetic_order": "antiferromagnetic", "kind_of_order_is_decided_in_this_method": false}, "notes_on_the_results": {"notes": ["The plasma frequency is 3.11 eV in the ab plane and 2.45 along c, with a root mean square of 2.91. On their own k-mesh, these sums have 0.63 states per eV and atom at the Fermi level.", "The resistivity times λ is 15.4 × 10⁻¹⁶ Ω m² in the ab plane and 23.1 along c, with a harmonic mean of 17.3.", "The remaining notes are on the crystal's structure and ground state.", "The magnetic order is undecided, since the lowest states are too close to rank with confidence.", "In its magnetic order, a distortion strains the crystal by up to 0.3%, which is averaged out in the structure that is given."]}, "run_times": {"this_property": ["r²SCAN single point with band energies, 21 runs (16 atoms, 400 k-points, spin-polarised): from 42 s (bands at 80 k-points) to 93 s (bands at 323 k-points) on 16 vCPUs (AMD EPYC), summing to 26 min.", "BoltzTraP2, band interpolation and Boltzmann transport, 5 runs (16 atoms): from 6 s (30 bands, 80 irreducible k-points) to 93 s (30 bands, 2,907 irreducible k-points) on 4 vCPUs (Intel Xeon), summing to 2.2 min.", "Together these used 7.1 vCPU-hours."]}}